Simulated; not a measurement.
{"formula": "Y5In6", "space_group": "Immm", "property": "optical response and colour of a metal", "method": {"name": "r²SCAN", "program": "dft", "known_error": "In our tests on 21 metals, its reflectance near 633 nm missed the measured one by 4 percentage points in the median, but by 19 to 28 in copper, TiN and AuAl₂, and in an earlier test by 38 in VN."}, "notes": ["The spectrum is that of independent particles, without local fields or spin–orbit coupling. The free electrons' damping isn't calculated, but taken as 0.1 eV. The transitions between bands are smeared by 0.1 eV, and their lifetimes, which would smooth peaks and dips, are left out.", "A reflectance is a flat surface's at normal incidence, and the colour is that of its mirror reflection in daylight. They and ε are means over polarisations. The film is free-standing and has that mean ε, and the sunlight is AM1.5G. The sphere is far smaller than the wavelength, and a value for a range is a mean over photon energy.", "The lowest plasmon is taken as the first energy at which ε₁ rises through zero with an ε₂ under 2, or under 5 if that zero is sharp. The strongest peak of energy loss can lie far higher. Over 8 eV ε₁ often grazes zero, so the plasmon can be many eV wide, and another zero could have counted. Its energy hasn't been tested against measurement."], "structure": {"cell": {"a": 5.262, "b": 7.312, "c": 15.73}, "sites": [["Y", "2a", 0, 0, 0], ["Y", "4i", 0, 0, 0.3218], ["Y", "4j", 0.5, 0, 0.1585], ["In", "4h", 0, 0.2107, 0.5], ["In", "8l", 0, 0.2717, 0.1554]], "relaxed_in": "r²SCAN", "starting_structure": "a calculated one from the Alexandria database"}, "values": {"unscreened_plasma_energy_of_free_electrons_eV": 2.95, "least_unscreened_plasma_energy_over_polarisations_eV": 2.56, "polarisation_of_plasmon_and_onset": "along b", "lowest_plasmon_eV": 12.21, "interband_onset_eV": null, "reflectance_percent": {"450 nm": 58, "550 nm": 55, "633 nm": 54, "650 nm": 54}, "permittivity_at_633_nm": {"ε1": 2.3, "ε2": 22}, "interband_ε2": {"0.5 eV": 49, "0.75 eV": 32, "1 eV": 28, "1.25 eV": 23, "1.5 eV": 21, "2 eV": 22, "3 eV": 13, "5 eV": 6.2}, "colour_CIELAB": {"L*": 79, "a*": -1, "b*": -3, "C*": 3}, "sunlight_absorbed_by_an_opaque_piece_percent": 44, "daylight_through_a_10_nm_film_percent": 20, "width_of_hyperbolic_range_eV": 0.0, "absorption_of_a_small_sphere_in_water_um2_per_um3": {"400 to 700 nm": 14, "700 to 1350 nm": 5.5}, "mean_interband_ε2_from_800_to_2500_nm": 28}, "ground_state": {"method": "r²SCAN", "program": "dft", "energy_above_hull_meV_per_atom": 100, "magnetic_order": "none"}, "notes_on_the_results": {"notes": ["The free electrons' plasma energy is 2.95 eV (2.9 along a, 3.3 along b and 2.6 along c). The plasmon is given for light polarised along b, where the crystal conducts best. That polarisation's ε₁ first rises through zero at 0.71 eV, but with an ε₂ of 29 that is too damped to count as a plasmon. The lowest zero that is sharp, or has little loss, is the plasmon at 12.21 eV.", "For light polarised along b, the ε₂ of the transitions between bands is already over 1 at 0.3 eV, the lowest energy that is looked at, so no onset is given. A clear window, in which it stays under 1 just above the plasmon, is looked for only where the plasmon lies under 5 eV.", "At 633 nm, depending on the polarisation, it reflects 55% along a, 52% along b and 54% along c, a contrast of 3 points.", "The absorption of a small sphere of it in water has no strong, clear peak between 0.5 and 5 eV, but rises to 83 μm² per μm³ by 5 eV. The sphere's plasmon needs ε₁ near −3.5 and a small ε₂.", "From 0.71 eV to 1.15 eV, ε₁ is negative for one polarisation and positive for another. But to count as hyperbolic it has to be larger in size than ε₂ in both, and no such range is 0.05 eV wide. Within that stretch it comes nearest at 0.89 eV, where ε is −6.4 + 29i along a, 4.2 + 30i along b and 0.84 + 34i along c."]}, "run_times": {"this_property": ["r²SCAN single point with independent-particle optics (11 atoms, 192 k-points, 96-point k-mesh for the optics, 176 bands, k·p interpolation between the k-points): 2.9 min on 4 vCPUs (Intel Xeon)."]}}